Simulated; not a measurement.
{"formula": "Cs2Se3", "space_group": "Cmc2_1", "property": "Raman spectrum", "method": {"name": "harmonic modes at Γ, from force constants by displacements in r²SCAN+rVV10, and Born charges and Raman tensors by perturbation theory in r²SCAN, with Placzek's formula for a powder's areas at 532 nm and 300 K, off resonance", "program": "The DFT code, with our own scripts for the modes, their symmetries and their areas", "known_error": "In our tests on 40 insulators, half of 110 measured Raman lines were met within 1.4%, and nine in ten within 7%; the line of largest area was the one that is measured strongest in 8 of 10 crystals (whose spectra we took from memory), and no efficiency was set against a measured one."}, "notes": ["Strongest means of largest area. Widths aren't calculated, and a narrow line may stand taller.", "Only a few kinds of bond are examined in naming a mode's motion, so it may also stretch others.", "Polar modes are given at their transverse frequencies, with only the Raman area that is scattered within about 15 cm⁻¹ of those. Their longitudinal and oblique waves scatter at other frequencies, and are left out of the lines, the total and the shares."], "caution": "Some of these results are doubtful; see the notes after them.", "structure": {"cell": {"a": 7.907, "b": 11.497, "c": 8.147}, "sites": [["Cs", "4a", 0, 0.076, 0], ["Cs", "4a", 0, 0.4052, 0.2213], ["Se", "4a", 0, 0.2877, 0.6777], ["Se", "8b", 0.2375, 0.3328, 0.8463]], "relaxed_in": "r²SCAN+rVV10", "starting_structure": "a measured one from the Crystallography Open Database"}, "values": {"lines_allowed_by_symmetry": 27, "strongest_line_cm-1": 251, "strongest_line_percent_of_area": 38, "strongest_line_efficiency_1e-9_per_cm_per_sr": 7200, "total_efficiency_1e-9_per_cm_per_sr": 19000, "lines": [{"frequency_cm-1": 28, "symmetry": "B1", "area_percent_of_strongest": null, "kinetic_energy_and_motion": "Cs 57%, Se 43%"}, {"frequency_cm-1": 29, "symmetry": "A2", "area_percent_of_strongest": null, "kinetic_energy_and_motion": "Se 57%, Cs 43%"}, {"frequency_cm-1": 32, "symmetry": "A1", "area_percent_of_strongest": null, "kinetic_energy_and_motion": "Cs 54%, Se 46%"}, {"frequency_cm-1": 43, "symmetry": "A2", "area_percent_of_strongest": null, "kinetic_energy_and_motion": "Cs 77%, Se 23%"}, {"frequency_cm-1": 49, "symmetry": "B1", "area_percent_of_strongest": null, "kinetic_energy_and_motion": "Se 64%, Cs 36%"}, {"frequency_cm-1": 53, "symmetry": "A2", "area_percent_of_strongest": 2, "kinetic_energy_and_motion": "Cs 53%, Se 47%"}, {"frequency_cm-1": 54, "symmetry": "B2", "area_percent_of_strongest": 4, "kinetic_energy_and_motion": "Cs 65%, Se 35%"}, {"frequency_cm-1": 57, "symmetry": "A1", "area_percent_of_strongest": 1, "kinetic_energy_and_motion": "Cs 91%"}, {"frequency_cm-1": 60, "symmetry": "A1", "area_percent_of_strongest": "<1", "kinetic_energy_and_motion": "Cs 93%"}, {"frequency_cm-1": 61, "symmetry": "B2", "area_percent_of_strongest": 2, "kinetic_energy_and_motion": "Cs 87%"}, {"frequency_cm-1": 63, "symmetry": "B2", "area_percent_of_strongest": "<1", "kinetic_energy_and_motion": "Cs 87%"}, {"frequency_cm-1": 74, "symmetry": "A1", "area_percent_of_strongest": 1, "kinetic_energy_and_motion": "Se 51%, Cs 49%"}, {"frequency_cm-1": 75, "symmetry": "B2", "area_percent_of_strongest": "<1", "kinetic_energy_and_motion": "Se 58%, Cs 42%"}, {"frequency_cm-1": 80, "symmetry": "A2", "area_percent_of_strongest": "<1", "kinetic_energy_and_motion": "Se 90%; turns Se₃ groups"}, {"frequency_cm-1": 83, "symmetry": "B1", "area_percent_of_strongest": 4, "kinetic_energy_and_motion": "Se 72%, Cs 28%; turns Se₃ groups"}, {"frequency_cm-1": 91, "symmetry": "A2", "area_percent_of_strongest": "<1", "kinetic_energy_and_motion": "Se 83%, Cs 17%; turns Se₃ groups"}, {"frequency_cm-1": 94, "symmetry": "A1", "area_percent_of_strongest": 4, "kinetic_energy_and_motion": "Se 71%, Cs 29%"}, {"frequency_cm-1": 97, "symmetry": "B2", "area_percent_of_strongest": 2, "kinetic_energy_and_motion": "Se 51%, Cs 49%"}, {"frequency_cm-1": 98, "symmetry": "B1", "area_percent_of_strongest": 1, "kinetic_energy_and_motion": "Se 73%, Cs 27%; turns Se₃ groups"}, {"frequency_cm-1": 105, "symmetry": "A1", "area_percent_of_strongest": 7, "kinetic_energy_and_motion": "Se 77%, Cs 23%"}, {"frequency_cm-1": 116, "symmetry": "B2", "area_percent_of_strongest": "<1", "kinetic_energy_and_motion": "Se 93%; turns Se₃ groups"}, {"frequency_cm-1": 127, "symmetry": "A1", "area_percent_of_strongest": 23, "kinetic_energy_and_motion": "Se 92%; bends Se₃ groups"}, {"frequency_cm-1": 130, "symmetry": "B2", "area_percent_of_strongest": 4, "kinetic_energy_and_motion": "Se 89%; bends Se₃ groups"}, {"frequency_cm-1": 240, "symmetry": "B1", "area_percent_of_strongest": 80, "kinetic_energy_and_motion": "Se 100%; stretches Se–Se antisymmetrically"}, {"frequency_cm-1": 245, "symmetry": "A2", "area_percent_of_strongest": 2, "kinetic_energy_and_motion": "Se 100%; stretches Se–Se antisymmetrically"}, {"frequency_cm-1": 251, "symmetry": "A1", "area_percent_of_strongest": 100, "kinetic_energy_and_motion": "Se 100%; stretches Se–Se symmetrically"}, {"frequency_cm-1": 252, "symmetry": "B2", "area_percent_of_strongest": 26, "kinetic_energy_and_motion": "Se 100%; stretches Se–Se symmetrically"}], "optical_modes_by_where_symmetry_allows_them": {"Raman": "6A2", "Raman and infrared": "8A1 + 5B1 + 8B2"}, "mean_electronic_permittivity": 4.76}, "ground_state": {"method": "r²SCAN+rVV10", "program": "dft", "energy_above_hull_meV_per_atom": 0, "magnetic_order": "none"}, "notes_on_the_results": {"notes": ["Its lines under 50 cm⁻¹ aren't counted among the strongest, in the shares or in the efficiencies. They lie close to the laser's own line, and their areas go nearly as the inverse square of an unsure frequency. As calculated, and in percent of the strongest line above 50 cm⁻¹, those areas are 4 at 28, 14 at 29, 38 at 32, under 1 at 43 and under 1 at 49 cm⁻¹.", "The line at 240 cm⁻¹ is 80% as strong as the strongest, so the calculation's error could make them change places.", "A spectrum might not resolve the strongest and the line at 252.4 cm⁻¹. As one line, they would have an efficiency of 8983 × 10⁻⁹ per cm and steradian, but only vibrations that symmetry makes equal count as one line here.", "In the vibration at 251 cm⁻¹, with the largest move of an atom taken as 0.1 Å, the first-order changes of length include +0.14 Å for Se–Se (2.38 Å long) and −0.08 to +0.05 Å for Cs–Se (3.55 to 3.96 Å long, and changing most at 3.96).", "For the three strongest lines above 50 cm⁻¹, the sites with at least 15% of the kinetic energy are: Se2 (54%) and Se1 (46%) in the A1 line at 251 cm⁻¹; Se1 (55%) and Se2 (45%) in the B1 line at 240 cm⁻¹; Se2 (55%) and Se1 (45%) in the B2 line at 252 cm⁻¹. An element's sites are numbered in the structure's order.", "With a least direct gap of only 1.10 eV in r²SCAN+rVV10, the Raman strengths are rough, and in our test a gap of 1.2 eV gave ZnO the wrong strongest line. They grow fast as a gap narrows, so any error in the gap shows in them, and a laser of 2.33 eV that is near the real gap, or above it, gives other strengths, by resonance.", "A separate calculation of its harmonic spectrum, by frozen waves, found no imaginary mode at its own wavevectors.", "The remaining notes are on the crystal's structure and ground state.", "At its size, the gap in r²SCAN+rVV10 is typically 20 to 40% too narrow, by our tests, and can be under half the real one."]}, "run_times": {"this_property": ["r²SCAN+rVV10 finite-difference Γ-point phonons with their ground state (10 atoms, 60 k-points): 7 s on one H100 GPU.", "r²SCAN DFPT permittivity and Born charges with their ground state (10 atoms, 60 k-points, further k-points of its own for the field's response): 72 s on 4 vCPUs (AMD EPYC 9R45).", "r²SCAN DFPT Raman tensors and χ⁽²⁾ with their ground state (10 atoms, 48 k-points, 100-point k-mesh for the density and further k-points of its own for the field's response): 10 min on 16 vCPUs (Intel Xeon).", "Together these used 2.7 vCPU-hours and 7 s of an H100."]}}